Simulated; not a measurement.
{"formula": "CsDyGeI6", "space_group": "P312", "property": "orbital make-up of the electronic states", "method": {"name": "r²SCAN+rVV10, with Löwdin's projections of the states", "program": "our DFT code", "known_error": "In our tests on 61 crystals, our DFT code and VASP agreed within 0.05 eV on a centre and 1 point on a share nine times in ten, but another choice of orbitals often changes a share by 10 to 60% of itself, and typically moves a centre by 0.1 eV, or by 0.3 for an early metal's d and 0.7 for a metal's p."}, "notes": ["Our DFT code projects the states on free atoms' orbitals, made orthogonal by Löwdin's method, and our own script averages over energy, so counts and shares are approximate.", "A shell's centre is the mean energy of the middle 80% of its filled states, over all its element's atoms, and its marks are the means around their 10% and 90% points. Its count includes its share of the bonds, so a formally empty shell has one too.", "Energies are from the valence-band top, and states are counted down to −17 eV. A shell may have gaps between its marks, so its centre is a mean and needn't be a level. Weight in a distant band can pull a mark far out, and the centre too.", "The shares of the highest filled and the lowest empty state are means over any states that are degenerate with them. Those within 0.3 eV can differ, since a flatter band nearby can outweigh that state.", "The rest of the states lies in shells that aren't named, such as most elements' outer s, or in no orbital, as between the atoms. Most metals' empty p shells aren't projected on, so their neighbours' counts and shares take in part of that weight.", "The empty d shell of Cs isn't projected on, so the other atoms' shares take in part of that weight.", "The d shell of Dy is wide enough to take in part of the neighbours' states, so its weight in the filled states can be too high.", "These states are calculated without spin–orbit coupling, which would split Cs 5p and I 5p.", "The remaining notes are on the crystal's structure and ground state.", "Dy is calculated as trivalent, with its 4f electrons held in the core, so their moment and levels are left out. Its PAW file is pslibrary's, regenerated with an added f projector that was set by agreement with VASP.", "The gap in r²SCAN+rVV10 is usually too narrow, but the 4f levels that are left out, above all Pr's and Tb's, can really lie inside a wide gap, and make the real one narrower still.", "With spin–orbit coupling a gap in r²SCAN+rVV10 is usually too narrow, so it needn't be nearer the real one than the gap without.", "The ground state's values with spin–orbit coupling are our DFT code's without it, plus the changes that VASP finds in r²SCAN, since our DFT code can't add it with our PAW files that hold 4f electrons in the core."], "caution": "The crystal's structure or ground state is in some doubt; see the notes after the results.", "values": {"filled_shells": {"Cs 5p": {"electrons_per_atom": 6.0, "centre_eV": -7.61, "lower_mark_eV": -7.7, "upper_mark_eV": -7.5}, "Dy 5d": {"electrons_per_atom": 1.8, "centre_eV": null, "lower_mark_eV": null, "upper_mark_eV": -1.0}, "Ge 4s": {"electrons_per_atom": 2.0, "centre_eV": -6.05, "lower_mark_eV": -9.3, "upper_mark_eV": 0.0}, "Ge 4p": {"electrons_per_atom": 1.8, "centre_eV": null, "lower_mark_eV": null, "upper_mark_eV": -1.7}, "I 5p": {"electrons_per_atom": 5.3, "centre_eV": -1.49, "lower_mark_eV": -2.9, "upper_mark_eV": -0.5}}, "shares_within_0.3_eV_of_the_valence_band_top_percent": {"I 5p": 77, "Ge 4s": 18, "Dy 5d": 3, "the rest": 1}, "shares_within_0.3_eV_of_the_conduction_band_bottom_percent": {"Dy 5d": 46, "Ge 4p": 34, "I 5p": 11, "the rest": 8}, "shares_of_the_highest_filled_state_percent": {"I 5p": 78, "Ge 4s": 18, "Dy 5d": 2, "the rest": 1}, "shares_of_the_lowest_empty_state_percent": {"Ge 4p": 46, "Dy 5d": 32, "I 5p": 12, "the rest": 10}}, "structure": {"cell": {"a": 7.704, "c": 8.459}, "sites": [["Cs", "1a", 0, 0, 0], ["Dy", "1d", "1/3", "2/3", 0.5], ["Ge", "1f", "2/3", "1/3", 0.5], ["I", "6l", 0.3674, 0.0024, 0.2947]], "relaxed_in": "r²SCAN+rVV10", "starting_structure": "a calculated one from the Alexandria database"}, "ground_state": {"method": "r²SCAN+rVV10", "program": "our DFT code", "energy_above_hull_meV_per_atom": 47, "magnetic_order_without_4f_moments": "none"}, "notes_on_the_results": {"notes": ["Part of Dy 5d lies far down, among the s bands, which pull its lower mark down to −10.3 eV, and can pull its centre too, which comes out at −2.58 eV, so neither is given as a value.", "Part of Ge 4p lies far down, among the s bands, which pull its lower mark down to −10.9 eV, and can pull its centre too, which comes out at −3.46 eV, so neither is given as a value.", "The highest energy at which Cs 5p holds most of the states is −7.53 eV, and the next band begins 0.35 eV above that.", "The remaining notes are on the crystal's structure and ground state.", "The ground state's band edges weren't searched for again with spin–orbit coupling, so its gap with that may be too wide."]}, "run_times": {"this_property": ["Our DFT code, r²SCAN+rVV10 single point with density of states (9 atoms, 48 k-points, 567-point k-mesh for the density of states): 37 s on 16 vCPUs (Intel Xeon)."]}}